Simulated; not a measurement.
{"formula": "ScNi5Ge2", "space_group": "Immm", "property": "Bader charges", "method": {"name": "r²SCAN, with Bader's analysis of the density", "program": "our DFT code", "known_error": "In our tests on over 100 crystals, our DFT code's and VASP's mean charges of an element differed by 0.01 e in the median, and by about 0.3 e at most, in perchlorates, where our DFT code's match a calculation with all the electrons."}, "notes": ["Sites are numbered by element in the order of the structure's list, and are given only where an element's atoms differ by 0.05 e or more.", "A Bader charge is not an oxidation state: in a salt it's usually smaller, and in an alloy it also counts how the atoms share the space.", "Our own script averages the atoms' charges, and gives any maximum of the density on a bond between two like atoms of a non-metal or metalloid to those atoms.", "Electrons between the atoms, as in an electride, count as an atom's unless the density has a maximum there."], "structure": {"cell": {"a": 3.469, "b": 6.655, "c": 9.087}, "sites": [["Sc", "2a", 0, 0, 0], ["Ni", "2d", 0.5, 0, 0.5], ["Ni", "8l", 0, 0.1897, 0.3615], ["Ge", "4j", 0.5, 0, 0.2452]], "relaxed_in": "r²SCAN", "starting_structure": "a calculated one from the Alexandria database"}, "values": {"mean_charges_e": {"Sc": 1.63, "Ni": -0.24, "Ge": -0.21}, "charges_of_unlike_sites_e": {"Ni1": -0.15, "Ni2": -0.26}, "mean_basin_volumes_Å3": {"Sc": 11.2, "Ni": 12.8, "Ge": 14.9}}, "ground_state": {"method": "r²SCAN", "program": "our DFT code", "energy_above_hull_meV_per_atom": 81, "magnetic_order": "none"}, "run_times": {"this_property": ["Our DFT code, r²SCAN single point with Bader charges (8 atoms, 864 k-points): 89 s on 4 vCPUs (Intel Xeon)."]}}